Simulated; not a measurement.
{"formula": "NaAgMnCl6", "space_group": "C2", "property": "refractive index and optical absorption", "method": {"name": "r²SCAN+U+rVV10 by independent particles, moved to HSE06's gap, without excitons, local fields, phonons or spin–orbit coupling", "program": "dft", "known_error": "We have no test on magnets, and in our tests on 54 other crystals with direct gaps over 1.2 eV, it missed the refractive index measured below the gap by 3% on average."}, "notes": ["HSE06 can hold up moments and open a false gap in a compound that is really a metal, as many with one d electron or a mixed valence are.", "The onsets share the error of HSE06's gap. In our tests on 44 magnetic insulators of 3d metals, HSE06 missed the measured gap, mostly an edge of absorption, by 0.7 eV on average, and was usually too wide.", "The remaining notes are on the crystal's structure and ground state.", "r²SCAN+U+rVV10 can choose the wrong magnetic order, or give one to a crystal that really has none.", "With a U, an order of the d orbitals can distort a crystal far more than it really does."], "caution": "Some of these results are doubtful; see the notes after them.", "structure": {"cell": {"a": 6.882, "b": 10.497, "c": 5.943, "beta": 95.62}, "sites": [["Na", "2a", 0, 0, 0], ["Ag", "2b", 0, 0.681, 0.5], ["Mn", "2b", 0, 0.3359, 0.5], ["Cl", "4c", 0.1313, 0.4995, 0.7398], ["Cl", "4c", 0.1493, 0.1891, 0.738], ["Cl", "4c", 0.1878, 0.8388, 0.7266]], "relaxed_in": "r²SCAN+U+rVV10 (U = 1.7 eV on Mn)", "starting_structure": "a calculated one from the Alexandria database"}, "values": {"refractive_index_at_long_wavelengths": 2.15, "electronic_permittivity": 4.62, "refractive_index_at_589_nm": 2.15, "refractive_index_at_589_nm_by_polarisation": {"at 22° from a": 1.64, "at 28° from c": 2.22, "along b": 2.51}, "birefringence_at_long_wavelengths": 0.667, "birefringence_at_589_nm": 0.861, "abbe_number": null, "onset_of_direct_absorption_at_1_per_μm_eV": 1.55, "onset_above_band_gap_eV": 0.0, "onset_of_direct_absorption_at_10_per_μm_eV": 1.67, "direct_absorption_at_589_nm_per_μm": 2.7, "efficiency_of_an_ideal_solar_cell_0.5_μm_thick_by_direct_absorption_percent": 31.0}, "ground_state": {"method": "r²SCAN+U+rVV10", "program": "dft", "energy_above_hull_meV_per_atom": 22, "magnetic_order": "antiferromagnetic"}, "notes_on_the_results": {"notes": ["Every transition is moved up by 0.97 eV, which makes the least direct gap 1.55 eV, as in HSE06. That is also its band gap.", "The transition across r²SCAN+U+rVV10's least direct gap is weak: its Kane energy 2|p|²/m is 0.04 eV, as a mean over polarisations. No transition at that point up to 3.0 eV higher has a mean Kane energy of 1 eV.", "Some polarisation reaches 1 per μm at 1.55 eV, and at 1.70 eV all of them do, a spread of 0.15 eV. The first polarisation lies at 32° from c and the last at 27° from a, 89° apart.", "Up to 9 eV, the mean ε₂, smoothed by 0.1 eV, has 6 peaks, of which the lowest in energy and the most prominent are 3.8 at 1.7 eV, 2.3 at 2.4 eV, 2.4 at 2.8 eV and 3.3 at 3.5 eV.", "Light of 589 nm lies above the direct gap, so the index there is the real part of a complex one, which we haven't tested and which can change fast with the wavelength. The mean index rises by 0.2402 from 656 to 486 nm, for an Abbe number of 4.9, which doesn't count, since the crystal absorbs at or near those wavelengths.", "Sunlight (AM1.5G) offers 27.2 mA/cm² above the band gap of 1.55 eV, of which a film 500 nm thick on a mirror, with no reflection at its front, absorbs 26.9. With only the radiative loss of a perfect absorber with that gap, a film's efficiency would be 31.0%. That is as uncertain as the absorption near the edge.", "The shift exceeds the gap that it corrects, so the strength of the absorption near the edge is uncertain. Where that absorption is strong, the index is uncertain too, even at long wavelengths. In a magnet one shift for all transitions is crude, and those within an ion's own shell, which colour many such crystals, are missing.", "The remaining notes are on the crystal's structure and ground state.", "The crystal's relaxation began in space group P312 with 9 atoms in the primitive cell, and didn't keep that symmetry.", "Against the structure on which the magnetic orders were first compared, the lowest one's relaxation strains the crystal by up to 9.2% and shifts atoms by up to 0.16 Å.", "The crystal has moments on Ag, which has no U, and in our tests on such compounds the gap in r²SCAN+U+rVV10 was typically a third of HSE06's."]}, "run_times": {"this_property": ["HSE06 single point with band energies (36 atoms, 9 k-points, bands at 6 k-points, spin-polarised): 93 s on 32 vCPUs (AMD EPYC).", "r²SCAN+U+rVV10 single point with independent-particle optics (36 atoms, 192 k-points, 347 bands, k·p interpolation between the k-points, spin-polarised): 21 min on 32 vCPUs (Intel Xeon).", "r²SCAN+U+rVV10 single point with independent-particle optics (36 atoms, 192 k-points, 1 k-point for the optics, 73 empty bands, spin-polarised): 14 min on 16 vCPUs (Intel Xeon).", "Together these used 16 vCPU-hours."]}}